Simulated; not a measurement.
{"formula": "C", "crystal": "diamond", "space_group": "Fd-3m", "property": "how much a point defect lowers the lattice thermal conductivity", "of": {"defect": "Re on C's site", "site": "8a (0.125, 0.125, 0.125)", "charge": 1, "unpaired_electrons": 2, "guest's_distance_from_that_site_in_r²SCAN_Å": 0.01, "masses_amu": {"Re": 186.2, "C": 12.0}, "1e20_per_cm3_as_percent_of_the_atoms": 0.056}, "series": ["Defects on C's site in diamond, at a charge of +1, as scatterers of heat", "Re on C's site in diamond, at each charge, as a scatterer of heat", "Re on C's site in different crystals, at a charge of +1, as a scatterer of heat"], "method": {"programs": "VASP 6.6.1 for the forces, phono3py 4.13 for three-phonon scattering and the Boltzmann equation, FourPhonon 1.3 for four-phonon scattering, and our own scripts for the sum over the three lowest branches, isotope scattering (by Tamura's formula), relaxations, force constants and T-matrix", "steps": ["The defect's spin and starting structure were taken from a separate search of ours in VASP, among several structures. By that search's energies in r²SCAN, set against HSE06's band edges, this is its stable charge for Fermi levels from 0 to 1.75 eV above the valence-band top, in a gap of 5.3 eV.", "It was relaxed in r²SCAN in supercells of 64 and 216 sites, and from r²SCAN's structure in HSE06 and in PBEsol in 64, each at that method's own lattice constants, in a uniform background charge, with its spin held. Since one k-point can distort a defect in the small supercell, r²SCAN relaxed it there with 4 symmetric ones, and the force that one alone then leaves was taken out of the other two methods' relaxations. Its distances and stretching constants are given for the large supercell in r²SCAN, and for the small one in the other two. ", "In each of those, force constants were calculated for the guest and its first neighbours, and for any far-moved or spin-bearing atoms and their neighbours, by moves of ±0.02 Å, with symmetry used for equivalent atoms. In r²SCAN's small supercell that was done for the nearest 17 atoms, out to about the second neighbours, and every method takes the outer ones' part from there. HSE06 and PBEsol take the change from the small supercell to the large one from r²SCAN. Further out, to about 7 Å, the change in the force constants comes from the defect's strain and the pure crystal's third-order constants.", "Each phonon's rate of scattering is the T-matrix's, which holds to all orders for one defect in an endless crystal (after Mingo and others, 2010). It's averaged over the defect's orientations, multiplied by the concentration, and added to the phonon's other rates. A rate that is given for a frequency is a weighted mean over the phonons within about 12% of it, each scaled to it as the fourth power (or within about 20% and as the square, for the pure crystal's). So near a sharp resonance it can be far from the rate at that very frequency. Mass and bonds interfere, so their separate parts don't add up to the whole. A resonance here is a frequency at which one scattering channel's phase shift rises through an odd multiple of π/2, where that channel scatters as strongly as it can. It may be sharp or very broad, and is counted only if the shift goes on by at least 0.1π before it falls back. The shifts are found with the crystal's spectrum smoothed over about 0.2% of its highest frequency, so a resonance that needs a sharper feature of that spectrum, such as a flat band's edge, isn't counted. In 200 tests on coarser grids of frequencies and wavevectors, 96% gave the same result within 3%. In the others the lowest resonance moved by up to 60%, or was found on only one grid.", "The pure crystal was relaxed in each method, at 0 K and with no thermal expansion. HSE06's was relaxed in r²SCAN with the hybrid's change in the forces and stress added, as found in a supercell of 64 atoms.", "Its harmonic force constants come from moving each atom by ±0.02 Å, in r²SCAN in a supercell of 216 atoms. HSE06's and PBEsol's are those, plus the method's own difference from r²SCAN in 64 atoms. Each supercell has one k-point, away from Γ, and a cutoff of 420 eV.", "Its third- and fourth-order constants were fitted to the forces in small, randomly shaken supercells, in r²SCAN and in PBEsol. HSE06 has no fit of its own. It takes r²SCAN's, with the third order multiplied by 1.06, the ratio of the two methods' cubic forces in one shaken supercell.", "The conductivity is the lattice's alone, with three-phonon, four-phonon and natural isotope scattering, and is a mean over directions unless one is named. Relaxation times were summed over a mesh of 29,791 wavevectors, except in the three lowest branches, which our own script summed over 6,000 distinct ones that crowd towards Γ. There the three- and four-phonon rates are interpolated, with the three-phonon ones near Γ calculated on meshes two and four times as fine. For longer waves than were calculated, both are taken to fall as the square of the frequency. What the full solution of the Boltzmann equation adds to the relaxation times' result was taken from a mesh of 9,261 wavevectors, and the tunnelling between branches was added."], "known_error": "This method missed our pass mark against measurements at 300 K. For 11 impurities that give few free carriers, r²SCAN's added thermal resistivity is typically off by a factor of 1.6, either way, where the mark was 1.5. The worst three are off by 2.5 to 3, and the conductivity itself typically by 22%. Of 21 pairs of their samples that differ clearly, 15 are in the right order. A twelfth impurity gave no result. It's much worse for dopants that give free carriers. For five in Si, 3C-SiC and GaN, the measured added resistivity is typically four times r²SCAN's, and can be far more, probably because the carriers' own scattering is left out. So these values aren't those of a crystal with that many free carriers. The change in the force constants is cut off beyond the nearest atoms, in every method alike. Against r²SCAN's own forces for a frozen sound wave, on ten dopants, that put the bonds' part of the scattering off by about 10% in the middle of the acoustic band, and by a typical factor of 1.5 (2.7 at worst) at the lowest frequencies tested, either way. Against published calculations of 12 defects, r²SCAN's added resistivity is within 40% for nine. For three shallow dopants it's about two to four times smaller than theirs, which we haven't explained."}, "results": {"r²SCAN": {"mean_conductivity_at_300_K_without_free_carriers_W_per_m_K": {"pure": 2250, "1e17 per cm³": 2210, "1e18 per cm³": 2040, "1e19 per cm³": 1350, "1e20 per cm³": 399, "1e21 per cm³": 80.3}, "defects_per_cm3_that_lower_it_by": {"a tenth": 1.1e+18, "half": 1.6e+19}, "with_1e20_defects_per_cm3": {"fall_at_300_K_percent": 82, "added_thermal_resistivity_at_300_K_m_K_per_kW": 2.1, "conductivity_at_300_K_with_part_of_the_scattering_W_per_m_K": {"the change of mass alone": 488, "the change of the bonds alone": 657}, "other_conductivities_W_per_m_K": {"at 200 K": {"pure": 4770, "with_defects": 430}, "at 400 K": {"pure": 1540, "with_defects": 400}, "at 600 K": {"pure": 964, "with_defects": 375}, "with boundaries that limit free paths to 20 nm, at 300 K": {"pure": 77.9, "with_defects": 60.9}, "with boundaries that limit free paths to 100 nm, at 300 K": {"pure": 314, "with_defects": 158}, "with boundaries that limit free paths to 1000 nm, at 300 K": {"pure": 1220, "with_defects": 280}}, "below_which_half_of_the_heat_is_carried_by_relaxation_times_at_300_K": {"frequency_THz": {"pure": 14}, "free_path_nm": {"pure": 500}}, "mean_scattering_rates_of_phonons_at_300_K_per_ns": {"4 THz": {"by_the_defects": 250, "by_their_mass_alone": 28, "by_their_bonds_alone": 0.55, "in_the_pure_crystal": 4.3}, "6 THz": {"by_the_defects": 110, "by_their_mass_alone": 1500, "by_their_bonds_alone": 3.0, "in_the_pure_crystal": 8.7}, "8 THz": {"by_the_defects": 49, "by_their_mass_alone": 230, "by_their_bonds_alone": 11, "in_the_pure_crystal": 13}, "12 THz": {"by_the_defects": 71, "by_their_mass_alone": 75, "by_their_bonds_alone": 150, "in_the_pure_crystal": 19}, "16 THz": {"by_the_defects": 160, "by_their_mass_alone": 54, "by_their_bonds_alone": 210, "in_the_pure_crystal": 21}, "24 THz": {"by_the_defects": 130, "by_their_mass_alone": 76, "by_their_bonds_alone": 120, "in_the_pure_crystal": 40}}}, "lowest_resonance": {"frequency_THz": 4.6}, "the_guest's_neighbours": [{"to": "4 C", "distance_Å": 1.85, "stretching_constant_eV_per_Å2": 35.8}], "C's_neighbours_in_the_pure_crystal": [{"to": "4 C", "distance_Å": 1.54, "stretching_constant_eV_per_Å2": 13.8}], "principal_stiffnesses_against_moving_that_atom_alone_eV_per_Å2": {"Re": [52.8, 52.8, 52.8], "C in the pure crystal": [46.2, 46.2, 46.2]}}, "HSE06": {"mean_conductivity_at_300_K_without_free_carriers_W_per_m_K": {"pure": 2510, "1e17 per cm³": 2460, "1e18 per cm³": 2260, "1e19 per cm³": 1470, "1e20 per cm³": 428, "1e21 per cm³": 85.4}, "defects_per_cm3_that_lower_it_by": {"a tenth": 1e+18, "half": 1.5e+19}, "with_1e20_defects_per_cm3": {"fall_at_300_K_percent": 83, "added_thermal_resistivity_at_300_K_m_K_per_kW": 1.9, "conductivity_at_300_K_with_part_of_the_scattering_W_per_m_K": {"the change of mass alone": 512, "the change of the bonds alone": 715}, "other_conductivities_W_per_m_K": {"at 200 K": {"pure": 5440, "with_defects": 460}, "at 400 K": {"pure": 1700, "with_defects": 431}, "at 600 K": {"pure": 1060, "with_defects": 407}, "with boundaries that limit free paths to 20 nm, at 300 K": {"pure": 79.3, "with_defects": 62.3}, "with boundaries that limit free paths to 100 nm, at 300 K": {"pure": 323, "with_defects": 164}, "with boundaries that limit free paths to 1000 nm, at 300 K": {"pure": 1300, "with_defects": 296}}, "below_which_half_of_the_heat_is_carried_by_relaxation_times_at_300_K": {"frequency_THz": {"pure": 14}, "free_path_nm": {"pure": 580}}, "mean_scattering_rates_of_phonons_at_300_K_per_ns": {"4 THz": {"by_the_defects": 510, "by_their_mass_alone": 25, "by_their_bonds_alone": 0.59, "in_the_pure_crystal": 3.3}, "6 THz": {"by_the_defects": 77, "by_their_mass_alone": 1400, "by_their_bonds_alone": 3.3, "in_the_pure_crystal": 6.9}, "8 THz": {"by_the_defects": 43, "by_their_mass_alone": 260, "by_their_bonds_alone": 13, "in_the_pure_crystal": 11}, "12 THz": {"by_the_defects": 69, "by_their_mass_alone": 78, "by_their_bonds_alone": 220, "in_the_pure_crystal": 17}, "16 THz": {"by_the_defects": 160, "by_their_mass_alone": 55, "by_their_bonds_alone": 200, "in_the_pure_crystal": 19}, "24 THz": {"by_the_defects": 130, "by_their_mass_alone": 75, "by_their_bonds_alone": 120, "in_the_pure_crystal": 38}}}, "lowest_resonance": {"frequency_THz": 4.5}, "the_guest's_neighbours": [{"to": "4 C", "distance_Å": 1.84, "stretching_constant_eV_per_Å2": 37.7}], "C's_neighbours_in_the_pure_crystal": [{"to": "4 C", "distance_Å": 1.53, "stretching_constant_eV_per_Å2": 15.6}], "principal_stiffnesses_against_moving_that_atom_alone_eV_per_Å2": {"Re": [52.2, 52.2, 52.2], "C in the pure crystal": [48.9, 48.9, 48.9]}}, "PBEsol": {"mean_conductivity_at_300_K_without_free_carriers_W_per_m_K": {"pure": 2220, "1e17 per cm³": 2180, "1e18 per cm³": 2020, "1e19 per cm³": 1340, "1e20 per cm³": 400, "1e21 per cm³": 79.8}, "defects_per_cm3_that_lower_it_by": {"a tenth": 1.1e+18, "half": 1.6e+19}, "with_1e20_defects_per_cm3": {"fall_at_300_K_percent": 82, "added_thermal_resistivity_at_300_K_m_K_per_kW": 2.0, "conductivity_at_300_K_with_part_of_the_scattering_W_per_m_K": {"the change of mass alone": 487, "the change of the bonds alone": 633}, "other_conductivities_W_per_m_K": {"at 200 K": {"pure": 4770, "with_defects": 433}, "at 400 K": {"pure": 1510, "with_defects": 400}, "at 600 K": {"pure": 934, "with_defects": 371}, "with boundaries that limit free paths to 20 nm, at 300 K": {"pure": 79.5, "with_defects": 62.1}, "with boundaries that limit free paths to 100 nm, at 300 K": {"pure": 319, "with_defects": 161}, "with boundaries that limit free paths to 1000 nm, at 300 K": {"pure": 1210, "with_defects": 284}}, "below_which_half_of_the_heat_is_carried_by_relaxation_times_at_300_K": {"frequency_THz": {"pure": 14}, "free_path_nm": {"pure": 490}}, "mean_scattering_rates_of_phonons_at_300_K_per_ns": {"4 THz": {"by_the_defects": 1000, "by_their_mass_alone": 31, "by_their_bonds_alone": 0.7, "in_the_pure_crystal": 4.1}, "6 THz": {"by_the_defects": 64, "by_their_mass_alone": 1500, "by_their_bonds_alone": 4.0, "in_the_pure_crystal": 8.2}, "8 THz": {"by_the_defects": 41, "by_their_mass_alone": 210, "by_their_bonds_alone": 16, "in_the_pure_crystal": 13}, "12 THz": {"by_the_defects": 76, "by_their_mass_alone": 71, "by_their_bonds_alone": 280, "in_the_pure_crystal": 19}, "16 THz": {"by_the_defects": 170, "by_their_mass_alone": 54, "by_their_bonds_alone": 200, "in_the_pure_crystal": 22}, "24 THz": {"by_the_defects": 120, "by_their_mass_alone": 80, "by_their_bonds_alone": 110, "in_the_pure_crystal": 42}}}, "lowest_resonance": {"frequency_THz": 4.3}, "the_guest's_neighbours": [{"to": "4 C", "distance_Å": 1.85, "stretching_constant_eV_per_Å2": 36.0}], "C's_neighbours_in_the_pure_crystal": [{"to": "4 C", "distance_Å": 1.54, "stretching_constant_eV_per_Å2": 14.2}], "principal_stiffnesses_against_moving_that_atom_alone_eV_per_Å2": {"Re": [50.1, 50.1, 50.1], "C in the pure crystal": [45.1, 45.1, 45.1]}}}, "agreement": "At 300 K, 1e20 of these defects per cm³ lower the mean conductivity by 82% in r²SCAN, 83% in HSE06 and 82% in PBEsol. So the methods agree closely on the added resistivity, whose largest value is 1.06 times the smallest. Beside that of the C that it replaces, the guest's mean stiffness is 14% higher in r²SCAN, 7% higher in HSE06 and 11% higher in PBEsol. In r²SCAN and PBEsol the changes of mass and of the bonds scatter about equally; in HSE06 the change of mass alone scatters more than that of the bonds. The lowest resonance is at 4.6 THz in r²SCAN, 4.5 THz in HSE06 and 4.3 THz in PBEsol.", "structure": {"host": {"cell_in_Å": {"r²SCAN": {"a": 3.561}, "HSE06": {"a": 3.543}, "PBEsol": {"a": 3.555}}, "sites_in_r²SCAN": [["C", "8a", 0.125, 0.125, 0.125]], "origin_choice": 2, "starting_structure": "a measured one from the Crystallography Open Database"}, "the_guest's_place_in_r²SCAN_as_fractions_of_the_cell": [0.126, 0.124, 0.124], "nearby_atoms_in_r²SCAN_in_Å_from_the_guest_with_x_along_a_and_y_in_the_plane_of_a_and_b": [["Re", 0.0, 0.0, 0.0], ["C", 1.07, -1.07, 1.08], ["C", 1.07, 1.08, -1.07], ["C", -1.07, 1.07, 1.07], ["C", -1.08, -1.07, -1.07], ["C", -0.02, -1.83, -1.83], ["C", -1.84, -1.83, -0.01], ["C", 1.83, 1.84, -0.01], ["C", 1.83, 0.02, -1.83], ["C", 0.01, 1.84, -1.83], ["C", -1.84, -0.01, -1.83], ["C", 0.01, -1.83, 1.84], ["C", 1.83, -1.83, 0.02], ["C", 1.83, -0.01, 1.84], ["C", -0.02, 1.84, 1.84], ["C", -1.84, 0.02, 1.84], ["C", -1.84, 1.84, 0.02]]}, "notes": {"on all the methods": ["These values are for this defect alone, spread at random, with no clusters or precipitates. The higher concentrations may be far more than the crystal can dissolve.", "A charged defect comes with free carriers or with other defects that balance its charge, and their own scattering is left out, as is any heat that carriers conduct. For a shallow dopant, the free carriers can scatter more than the dopant does.", "Scattering by the defect's spin, or by its hopping between equivalent distortions, is left out.", "Spin–orbit coupling is left out.", "In r²SCAN, the added resistivity at 1e20 per cm³ changes by 1.1% without the finest mesh of wavevectors, by relaxation times, and by 2.1% if the second neighbours' own force constants come from the strain alone.", "In the small supercell, one k-point leaves a force of up to 0.42 eV/Å in r²SCAN on the structure that was relaxed with several. So the defect feels its periodic images strongly there, and the other methods' differences from r²SCAN are less sure.", "The pure crystal's own force constants and scattering rates were calculated once beforehand, in 65 core-hours, which the runs below leave out.", "VASP prints its BRMIX warning once in a charged cell's first, rough run, since that starts from neutral atoms' density. That one is harmless."]}, "run_times": ["r²SCAN relaxation in VASP, 2 runs (64 to 216 atoms): 262 to 2,261 s each on 32 vCPUs (AMD EPYC).", "r²SCAN relaxation in VASP (64 atoms): 59 s on 16 vCPUs (Intel Xeon).", "r²SCAN force constants in VASP (64 atoms): 463 s on 16 vCPUs (AMD EPYC).", "the change in the force constants, and the supercell's stability, 4 runs: 2 to 3 s each on 4 vCPUs (AMD EPYC).", "r²SCAN force constants in VASP, 2 runs (216 atoms): 3,399 to 5,615 s each on 32 vCPUs (AMD EPYC, Intel Xeon).", "the change in the force constants, matched between the supercells, 3 runs: 1 to 2 s each on 4 vCPUs (Intel Xeon).", "the T-matrix, and the Boltzmann equation in phono3py, 3 runs: 452 to 560 s each on 16 vCPUs (AMD EPYC).", "the scattering's phase shifts, for any resonances, 3 runs: 65 to 105 s each on 16 vCPUs (AMD EPYC, Intel Xeon).", "HSE06 relaxation in VASP (64 atoms): 2,076 s on 16 vCPUs (AMD EPYC).", "HSE06 single point, with the orbitals' phases, in VASP (64 atoms): 1,004 s on 16 vCPUs (Intel Xeon).", "HSE06 force constants in VASP (64 atoms): 12,066 s on 16 vCPUs (AMD EPYC).", "PBEsol relaxation in VASP (64 atoms): 56 s on 16 vCPUs (AMD EPYC).", "PBEsol force constants in VASP (64 atoms): 186 s on 16 vCPUs (AMD EPYC)."]}